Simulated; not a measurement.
{"title": "Infrared bands of the groups that end chlorinated α-Al₂O₃(0001), with 5.1 terminal Cl and 5.1 bridging OH per nm²", "sort": "a face's ending", "surface": "chlorinated α-Al₂O₃(0001), with 5.1 terminal Cl and 5.1 bridging OH per nm²", "series": [{"series": "faces that are ended with Cl and OH", "what_changes": "the surface", "here": "chlorinated α-Al₂O₃(0001), with 5.1 terminal Cl and 5.1 bridging OH per nm²"}], "method": {"structures": "The slab was cut from the bulk crystal, with 4 Al–O₃–Al layers, of which the lowest is held. One HCl was split at each outer Al. Its back has the same ending, which is held too. r²SCAN+rVV10 in our DFT code relaxed the slab. The periodic cell is 12.58 by 12.58 Å at 120°, with about 10 Å of vacuum along z. For this record each method relaxed all but the 49 held atoms again, in that same cell, by our quasi-Newton optimiser on VASP's forces, to 0.015 eV/Å unless a doubt says otherwise.", "dft": "Plane-wave PAW DFT in VASP 6.6.1, with a cutoff of 520 eV, the Γ point alone, Gaussian smearing of 0.01 eV, a dipole correction, and no spin unless a note says so. A value is r²SCAN+rVV10's unless it names another method.", "vibrations": "Each method's force constants are from central differences of its forces, at ±0.03 Å, or ±0.015 Å for an H on C, N, O, F or another H. Only the atoms whose positions are listed move: the top's ending groups, and usually the atoms that hold them. The others are held in place, and atoms that a translation of the slab relates share their constants.", "bands": "A band gathers nearby modes with one assignment, and gives their summed intensity and their mean wavenumber, weighted by the intensities of r²SCAN+rVV10's modes. Another method's modes, and those with every moving H replaced by D, are matched by overlap, and left out where that is poor. Modes under 300 cm⁻¹ aren't given, nor the slab's own, nor most that are dark because like groups move out of phase. A band's coupling is the kinetic energy that the held neighbours would have as free masses, as a share of its own. It's stated from 4%, where the band is less sure, and the band is left out from 8%, or from 30% for a ligand's own motion. Some that are given still lie among the slab's own phonons, and would mix with them.", "assignments": "Our code makes the assignments, by each bond's share of the potential energy and the bends' kinetic energies. Shares are rough for bends, and for bonds in a ring or a bridge, so a name with a share under half is unsure too. “On” lists a group's bonded neighbours, and a dash says nothing of a bond's order. Symmetric and antisymmetric compare a bridge's bonds to like atoms, and otherwise the like bonds of the atom that is named first. A force constant is the Cartesian one between the bond's two atoms, along the bond, and not a valence one.", "intensities": "An intensity is the usual double-harmonic one, per mole of cells, for only the named directions of the field. The normal one is from the slope of the whole cell's dipole, so it includes the slab's screening, and is that for a field in the vacuum. The in-plane one sums both directions, from PBEsol's Born charges by perturbation theory, with no dipole correction. These are rough on so few k-points, and what their sum misses zero by is taken off the slab's own heavy atoms.", "anharmonicity": "“With anharmonicity” is an estimate for stretches of H, which takes each bond as a Morse oscillator whose exponent is from DFT's forces at ±0.06 Å, with one exponent for all of a carbon's H. It's rough for hydrogen-bonded groups."}, "known_errors": ["Against 27 measured bands of groups on oxides and nitrides, mostly as powders or films, r²SCAN+rVV10's wavenumbers (with anharmonicity for stretches of H, and otherwise harmonic) are a median 1.5% off, or 27 cm⁻¹, with 11 too high. 25 are within 6%, and the worst is 9% off. Of 24 differences of 20 cm⁻¹ or more between like bands, 19 have the right sign, and their median error is 60%. 2 more measured bands couldn't be matched with a calculated one. 1 hadn't finished, and couldn't turn the verdict. That missed our marks, which were a median of 2.5%, nine in ten within 6%, four signs in five, and differences to 50%.", "Intensities weren't checked on surfaces. In 21 measured bands of 8 small gases, r²SCAN+rVV10's are a median 18% off, and lie between 0.7 and 1.6 times the measured ones, which are themselves unsure by 10 to 20%.", "On 10 structures, letting one more shell of atoms move moved the bands above 1200 cm⁻¹ by a median of under 0.1% (at most 0.9%), and moved or split the lower ones by a median 0.7% (at most 7.4%). The former's intensities of over 10 km/mol changed by a median of under 1% (at most 87%).", "On 10 structures, a cutoff of 800 eV with finer grids (or on a metal a finer k-mesh and semicore shells) moved the bands above 1200 cm⁻¹ by a median 0.4% (at most 0.9%), and moved or split the lower ones by a median 0.2% (at most 2.1%). The former's intensities of over 10 km/mol changed by a median 3% (at most 25%).", "Wavenumbers are unscaled, and are for this one structure at rest, with its periodic images moving in phase. Overtones, Fermi resonances, line widths, temperature, other conformers and sites, and coupling to groups that are held are all left out."], "on_this_surface": {"moving_atoms": "Al₇H₇O₇Cl₇", "modes_given": "28 of 84", "bands": [{"assignment": "O–H stretch of OH on three Al", "at": "O141 O142 O143 O144 O145 O146 O147", "modes": 7, "harmonic_per_cm": {"r²SCAN+rVV10": 3600, "rev-vdW-DF2": 3471, "PBEsol": 3478}, "range_per_cm": [3596, 3600], "with_anharmonicity_per_cm": 3403, "harmonic_with_D_per_cm": 2620, "normal_intensity_km_per_mol": {"r²SCAN+rVV10": 160, "rev-vdW-DF2": 150, "PBEsol": 160}, "in_plane_intensity_km_per_mol": {"PBEsol": 1300}, "bond_Å": {"r²SCAN+rVV10": 0.975, "rev-vdW-DF2": 0.985, "PBEsol": 0.986}, "force_constant_eV_per_Å2": 43.8}, {"assignment": "bend of OH on three Al", "at": "O141 O142 O143 O144 O145 O146 O147", "modes": 7, "harmonic_per_cm": {"r²SCAN+rVV10": 1092, "rev-vdW-DF2": 1063, "PBEsol": 1034}, "range_per_cm": [1084, 1093], "harmonic_with_D_per_cm": 820, "normal_intensity_km_per_mol": {"r²SCAN+rVV10": 140, "rev-vdW-DF2": 120, "PBEsol": 130}, "in_plane_intensity_km_per_mol": {"PBEsol": 2200}}, {"assignment": "bend of OH on three Al", "at": "O141 O142 O143 O144 O145 O146 O147", "share_percent": 77, "mixed_with": "antisymmetric Al–O stretch of OH on three Al (11%)", "coupling_percent": 7, "modes": 7, "harmonic_per_cm": {"r²SCAN+rVV10": 705, "rev-vdW-DF2": 676, "PBEsol": 671}, "range_per_cm": [687, 725], "normal_intensity_km_per_mol": {"r²SCAN+rVV10": 190, "rev-vdW-DF2": 230, "PBEsol": 260}, "in_plane_intensity_km_per_mol": {"PBEsol": 1300}}, {"assignment": "antisymmetric Al–O stretch of OH on three Al", "at": "O141 O142 O143 O144 O145 O146 O147", "modes": 7, "harmonic_per_cm": {"r²SCAN+rVV10": 646, "rev-vdW-DF2": 633, "PBEsol": 629}, "range_per_cm": [637, 652], "harmonic_with_D_per_cm": 632, "normal_intensity_km_per_mol": {"r²SCAN+rVV10": 96, "rev-vdW-DF2": 53, "PBEsol": 34}, "in_plane_intensity_km_per_mol": {"PBEsol": 1600}, "bond_Å": {"r²SCAN+rVV10": 1.842, "rev-vdW-DF2": 1.85, "PBEsol": 1.847}, "force_constant_eV_per_Å2": 8.9}], "strongest_left_out_for_their_coupling": ["Al–Cl stretch of Cl on Al", "Al–O stretch of OH on three Al", "antisymmetric Al–O stretch of OH on three Al"], "agreement": "rev-vdW-DF2's wavenumbers lie a mean 3.1% below r²SCAN+rVV10's, and it agrees on the order of 1 of 1 pair of bands 20 to 200 cm⁻¹ apart. PBEsol's wavenumbers lie a mean 4.0% below r²SCAN+rVV10's, and it agrees on the order of 1 of 1 pair of bands 20 to 200 cm⁻¹ apart.", "positions_Å": "O141 2.38 9.28 14.10; O142 -15.58 -6.28 14.10; O143 -4.80 3.06 14.10; O144 -19.18 -9.39 14.10; O145 -1.21 6.17 14.10; O146 -11.99 -3.17 14.10; O147 -8.40 -0.06 14.10; Al148 -3.45 4.17 14.64; Al149 -14.22 -5.16 14.64; Al150 -10.63 -2.05 14.64; Al151 3.74 10.40 14.64; Al152 0.15 7.29 14.64; Al153 -17.82 -8.27 14.64; Al154 -7.04 1.06 14.64; H155 -19.72 -9.50 14.90; H156 -16.13 -6.39 14.90; H157 -1.76 6.06 14.90; H158 1.84 9.17 14.90; H159 -8.94 -0.16 14.90; H160 -12.53 -3.28 14.90; H161 -5.35 2.95 14.90; Cl162 -14.24 -5.09 16.72; Cl163 -7.06 1.14 16.73; Cl164 0.13 7.36 16.72; Cl165 -17.84 -8.19 16.72; Cl166 -3.46 4.25 16.72; Cl167 -10.65 -1.98 16.73; Cl168 3.72 10.47 16.72"}, "run_times": ["r²SCAN+rVV10 relaxation in VASP, after a rough warm-up in PBEsol (168 atoms): 1,212 s on 32 vCPUs (AMD EPYC).", "r²SCAN+rVV10 force constants and dipole derivatives by finite differences in VASP, after a rough warm-up in PBEsol, 4 runs (168 atoms): 2,554 to 8,269 s each on 32 vCPUs (AMD EPYC).", "rev-vdW-DF2 relaxation in VASP, after a rough warm-up in PBEsol (168 atoms): 2,123 s on 16 vCPUs (Intel Xeon).", "rev-vdW-DF2 force constants and dipole derivatives by finite differences in VASP, after a rough warm-up in PBEsol, 4 runs (168 atoms): 1,295 to 7,066 s each on 16 vCPUs (AMD EPYC).", "PBEsol relaxation in VASP, after a rough warm-up in PBEsol (168 atoms): 714 s on 16 vCPUs (AMD EPYC).", "PBEsol force constants and dipole derivatives by finite differences in VASP, after a rough warm-up in PBEsol, 4 runs (168 atoms): 1,010 to 4,135 s each on 16 vCPUs (AMD EPYC, Intel Xeon).", "PBEsol Born charges by perturbation theory in VASP, after a rough warm-up in PBEsol (168 atoms): 6,474 s on 16 vCPUs (AMD EPYC)."]}